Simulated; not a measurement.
{"formula": "C7H9NO6S", "space_group": "P-1", "property": "orbital make-up of the electronic states", "method": {"name": "r²SCAN+rVV10, with Löwdin's projections of the states", "program": "our DFT code", "known_error": "In our tests on 61 crystals, our DFT code and VASP agreed within 0.05 eV on a centre and 1 point on a share nine times in ten, but another choice of orbitals often changes a share by 10 to 60% of itself, and typically moves a centre by 0.1 eV, or by 0.3 for an early metal's d and 0.7 for a metal's p."}, "notes": ["Our DFT code projects the states on free atoms' orbitals, made orthogonal by Löwdin's method, and our own script averages over energy, so counts and shares are approximate.", "A shell's centre is the mean energy of the middle 80% of its filled states, over all its element's atoms, and its marks are the means around their 10% and 90% points. Its count includes its share of the bonds, so a formally empty shell has one too.", "What a shell has below the lowest energy that is counted, as in the 2s bands of N, O and F, is left out, so its count can be short.", "Energies are from the valence-band top, and states are counted down to −12 eV. A shell may have gaps between its marks, so its centre is a mean and needn't be a level. Weight in a distant band can pull a mark far out, and the centre too.", "The shares of the highest filled and the lowest empty state are means over any states that are degenerate with them. Those within 0.3 eV can differ, since a flatter band nearby can outweigh that state.", "The rest of the states lies in shells that aren't named, such as most elements' outer s, or in no orbital, as between the atoms.", "The remaining notes are on the crystal's structure and ground state.", "In a crystal of molecules, the gap in r²SCAN+rVV10 was typically 35 to 45% narrower than by G₀W₀ in our tests."], "structure": {"cell": {"a": 5.069, "b": 7.428, "c": 11.769, "alpha": 93.11, "beta": 95.42, "gamma": 91.31}, "sites": [["C", "2i", -0.0072, 0.2415, 0.4856], ["C", "2i", 0.049, 0.7668, 0.3919], ["C", "2i", 0.0846, 0.2542, 0.2591], ["C", "2i", 0.1357, 0.8412, 0.7129], ["C", "2i", 0.1825, 0.8466, 0.5989], ["C", "2i", 0.2139, 0.3365, 0.4555], ["C", "2i", 0.2598, 0.3453, 0.3417], ["H", "2i", 0.0394, 0.7608, 0.9132], ["H", "2i", 0.1722, 0.2573, 0.819], ["H", "2i", 0.2386, 0.3675, 0.1217], ["H", "2i", 0.2505, 0.1414, 0.1213], ["H", "2i", 0.2682, 0.9117, 0.779], ["H", "2i", 0.2972, 0.854, 0.2911], ["H", "2i", 0.3527, 0.9219, 0.5757], ["H", "2i", 0.3481, 0.4019, 0.523], ["H", "2i", 0.4279, 0.4212, 0.3165], ["O", "2i", 0.1183, 0.2907, 0.6846], ["O", "2i", 0.2786, 0.8412, 0.3747], ["O", "2i", 0.2457, 0.2327, 0.899], ["O", "2i", 0.3596, 0.5888, 0.134], ["O", "2i", 0.3606, 0.911, 0.1671], ["O", "2i", 0.3671, 0.7842, 0.9726], ["N", "2i", 0.1374, 0.2515, 0.1396], ["S", "2i", 0.4423, 0.7594, 0.0928]], "relaxed_in": "r²SCAN+rVV10", "starting_structure": "a measured one from the Crystallography Open Database"}, "values": {"filled_shells": {"C 2p": {"electrons_per_atom": 2.7, "centre_eV": -4.36, "lower_mark_eV": -9.1, "upper_mark_eV": -0.5}, "H 1s": {"electrons_per_atom": 0.5, "centre_eV": -6.35, "lower_mark_eV": -9.9, "upper_mark_eV": -2.7}, "O 2p": {"electrons_per_atom": 4.8, "centre_eV": -3.24, "lower_mark_eV": -7.7, "upper_mark_eV": -0.6}, "N 2p": {"electrons_per_atom": 4.0, "centre_eV": -7.12, "lower_mark_eV": -9.2, "upper_mark_eV": -3.8}, "S 3p": {"electrons_per_atom": 1.3, "centre_eV": -6.3, "lower_mark_eV": -9.0, "upper_mark_eV": -3.7}}, "shares_within_0.3_eV_of_the_valence_band_top_percent": {"C 2p": 85, "O 2p": 13, "N 2p": 1, "H 1s": 1, "the rest": 1}, "shares_within_0.3_eV_of_the_conduction_band_bottom_percent": {"C 2p": 77, "O 2p": 18, "H 1s": 1, "the rest": 4}, "shares_of_the_highest_filled_state_percent": {"C 2p": 97, "O 2p": 2}, "shares_of_the_lowest_empty_state_percent": {"C 2p": 76, "O 2p": 20, "H 1s": 1, "the rest": 3}}, "ground_state": {"method": "r²SCAN+rVV10", "program": "our DFT code", "energy_above_hull_meV_per_atom": 140, "magnetic_order": "none"}, "notes_on_the_results": {"notes": ["The remaining notes are on the crystal's structure and ground state.", "Its volume ends 5% smaller than in the measured structure from which it began. The calculation leaves out thermal and zero-point expansion."]}, "run_times": {"this_property": ["Our DFT code, r²SCAN+rVV10 single point with density of states (48 atoms, 60 k-points, 440-point k-mesh for the density of states): 1.9 min on 16 vCPUs (AMD EPYC)."]}}